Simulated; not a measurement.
{"formula": "Mn2ZrGe4O12", "space_group": "P4/nbm", "property": "electronic permittivity and Born charges", "method": {"name": "HSE06 perturbation theory, with the ions held, on the structure from r²SCAN+U (U = 1.7 eV on Mn), in its magnetic order", "program": "dft", "known_error": "In our tests of HSE06 on 15 magnetic insulators, beside four in which it gave no value or didn't finish, the electronic permittivity was typically 6% from the measured one, and no crystal's mean error was much over 10%, except in two compounds of Eu, whose values were 20 and 51% too high."}, "notes": ["The indices and the reflectance, at normal incidence, hold well below the gap and above the vibrations, and the polarisability is by Clausius and Mossotti's relation. A single permittivity is a mean over directions, and the single index and the reflectance follow from the mean electronic permittivity. The principal indices are listed lowest first, and the birefringence is their spread.", "Tensors have x along a and y in the plane of a and b, and a Born tensor is that of the atom at its site's listed position, with a row for each direction of the field. An element's sites are numbered in the structure's order.", "The structure's stability wasn't tested in HSE06.", "The remaining notes are on the crystal's structure and ground state.", "In our tests on oxides of divalent Mn or Ni, the gap in r²SCAN with a U was mostly too narrow, by up to 1.8 eV.", "r²SCAN+U can choose the wrong magnetic order, or give one to a crystal that really has none."], "structure": {"origin_choice": 2, "cell": {"a": 9.684, "c": 4.866}, "sites": [["Mn", "4e", 0, 0, 0], ["Zr", "2a", 0.25, 0.25, 0], ["Ge", "8l", 0.5165, 0.25, 0.5], ["O", "8m", 0.1264, 0.8736, 0.3361], ["O", "16n", 0.073, 0.1683, 0.2374]], "relaxed_in": "r²SCAN+U (U = 1.7 eV on Mn)", "starting_structure": "a calculated one from the Open Quantum Materials Database"}, "values": {"electronic_permittivity": 3.52, "refractive_index": 1.88, "principal_refractive_indices": [1.871, 1.877, 1.877], "birefringence": 0.006, "reflectance_below_the_gap": 0.093, "electronic_polarisability_Å3_per_formula_unit": 24.9, "electronic_permittivity_tensor": [[3.52, 0, 0], [0, 3.52, 0], [0, 0, 3.5]], "born_charges_e": [{"site": "Mn", "mean": 2.47, "tensor": [[2.38, 0.54, -0.02], [0.54, 2.38, 0.02], [0.09, -0.09, 2.65]]}, {"site": "Zr", "mean": 5.06, "tensor": [[5.0, 0, 0], [0, 5.0, 0], [0, 0, 5.18]]}, {"site": "Ge", "mean": 3.59, "tensor": [[3.68, 0, 0], [0, 3.82, 0.45], [0, -0.26, 3.28]]}, {"site": "O1", "mean": -1.98, "tensor": [[-2.22, -0.8, -0.22], [-0.8, -2.22, 0.22], [-0.16, 0.16, -1.49]]}, {"site": "O2", "mean": -2.06, "tensor": [[-2.12, -0.15, 0.6], [-0.19, -1.85, -0.21], [0.66, -0.22, -2.2]]}]}, "ground_state": {"method": "r²SCAN+U", "program": "dft", "energy_above_hull_meV_per_atom": 0, "magnetic_order": "antiferromagnetic"}, "run_times": {"this_property": ["HSE06 single point (38 atoms, 12 k-points, spin-polarised): 73 s on 16 vCPUs (Intel Xeon).", "HSE06 DFPT permittivity and Born charges with their ground state (38 atoms, 12 k-points, further k-points of its own for the field's response, spin-polarised): 14 min on 32 vCPUs (Intel Xeon).", "Together these used 7.7 vCPU-hours."]}}